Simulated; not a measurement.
{"formula": "Ca4(CN2)N2", "space_group": "Pnma", "property": "Seebeck coefficient against doping and temperature", "of": {"carriers": "electrons"}, "method": {"name": "Boltzmann equation at a constant relaxation time, on r²SCAN's bands with spin–orbit coupling", "program": "The DFT code and BoltzTraP2 26.3.1", "known_error": "In our only tests with gaps over 1 eV in r²SCAN, on three oxides and TiCoSb, whose gaps reach 2.2 eV, it fell short of all 14 measured coefficients, typically by a third. Our checks add no k-points between the lines that a note describes, so a value can occasionally be off by several times what they show, above all where many bands cross near an edge, as in a supercell."}, "notes": ["Each mass is that of one parabolic band with as many electrons and the same conductivity or Seebeck coefficient.", "The values without an axis are for grains of all orientations side by side.", "While one sign of carrier conducts, the coefficient depends on how the relaxation time changes with energy, and not on its length. The second set of values has scattering in proportion to the density of states, which in doped crystals missed measurements by more, nearly always falling short, and sometimes had the wrong sign.", "The highest power factor is sought among the dopings of 10¹⁷ to 10²¹ per cm³ that give the coefficient the carriers' own sign, and leave the Fermi level within 0.5 eV of the gap.", "Doping only moves the Fermi level in the static crystal's bands, which is crude at 10²¹ per cm³. Phonon drag and polarons are left out, and whether the crystal can be so doped or so heated isn't calculated.", "The remaining notes are on the crystal's structure and ground state.", "The gap in r²SCAN is typically 20 to 30% too narrow, by our tests."], "values": {"net_doping_per_cm3": [1e+18, 1e+19, 1e+20, 1e+21], "seebeck_coefficient_microvolt_per_K": {"300 K": [-423, -232, -81, -15], "600 K": [-517, -321, -144, -37], "900 K": [-574, -377, -191, -64]}, "seebeck_coefficient_with_scattering_by_density_of_states_microvolt_per_K": {"300 K": [-374, -185, -45, -3], "600 K": [-460, -265, -90, 5], "900 K": [-510, -313, -127, 5]}, "seebeck_coefficient_by_axis_microvolt_per_K": {"a": {"300 K": [-421, -229, -79, -5], "600 K": [-510, -314, -134, -21], "900 K": [-560, -362, -173, -48]}, "b": {"300 K": [-426, -235, -85, -28], "600 K": [-526, -330, -156, -55], "900 K": [-592, -395, -211, -82]}, "c": {"300 K": [-421, -229, -78, null], "600 K": [-510, -314, -133, null], "900 K": [-556, -359, -168, null]}}, "conductivity_over_relaxation_time_1e18_per_ohm_m_s": {"300 K": [0.047, 0.47, 4.2, 22], "600 K": [0.043, 0.43, 3.9, 21], "900 K": [0.038, 0.38, 3.5, 20]}, "conductivity_over_relaxation_time_by_axis_1e18_per_ohm_m_s": {"a": {"300 K": [0.037, 0.36, 3.2, 11], "600 K": [0.032, 0.32, 2.9, 10], "900 K": [0.027, 0.27, 2.4, 10]}, "b": {"300 K": [0.061, 0.61, 5.8, 45], "600 K": [0.058, 0.58, 5.6, 43], "900 K": [0.055, 0.54, 5.2, 40]}, "c": {"300 K": [0.043, 0.43, 3.8, null], "600 K": [0.038, 0.38, 3.4, 9.8], "900 K": [0.032, 0.31, 2.8, 9.6]}}, "fermi_level_above_the_conduction_band_bottom_eV": {"300 K": [-0.06, 0.0, 0.12, 0.43], "600 K": [-0.18, -0.06, 0.1, 0.42], "900 K": [-0.33, -0.15, 0.06, 0.39]}, "conductivity_mass_in_electron_masses": {"300 K": [0.6, 0.6, 0.66, 1.3], "600 K": [0.66, 0.66, 0.71, 1.3], "900 K": [0.74, 0.75, 0.81, 1.4]}, "seebeck_mass_in_electron_masses": {"300 K": [0.58, 0.58, 0.61, 0.51], "600 K": [0.6, 0.6, 0.62, 0.63], "900 K": [0.62, 0.62, 0.64, 0.73]}, "highest_power_factor_over_relaxation_time_1e10_W_per_m_K2_s": {"300 K": 3.1, "600 K": 8.2, "900 K": 13}, "doping_at_that_power_factor_per_cm3": {"300 K": 4e+19, "600 K": 1e+20, "900 K": 2e+20}, "seebeck_coefficient_at_that_power_factor_microvolt_per_K": {"300 K": -134, "600 K": -141, "900 K": -155}, "gap_of_these_bands_eV": 2.14}, "structure": {"cell": {"a": 11.414, "b": 3.555, "c": 13.841}, "sites": [["Ca", "4c", 0.1133, 0.25, 0.1718], ["Ca", "4c", 0.1403, 0.25, 0.7605], ["Ca", "4c", 0.3764, 0.25, 0.8845], ["Ca", "4c", 0.3797, 0.25, 0.46], ["C", "4c", 0.3603, 0.25, 0.0873], ["N", "4c", 0.2332, 0.25, 0.3154], ["N", "4c", 0.2672, 0.25, 0.0423], ["N", "4c", 0.4543, 0.25, 0.1318], ["N", "4c", 0.5003, 0.25, 0.6167]], "relaxed_in": "r²SCAN", "starting_structure": "a calculated one from the Materials Project"}, "ground_state": {"method": "r²SCAN", "program": "dft", "energy_above_hull_meV_per_atom": 0, "magnetic_order": "none"}, "notes_on_the_results": {"notes": ["The bands have a gap of 2.14 eV, against a gap of 2.14 eV without spin–orbit coupling.", "The sums count the calculated bands' states within 1.2 eV of the band edges, with BoltzTraP2's limit on the Fermi function's argument (fd._FD_XMAX) set to 60. For the second set, our script finds the mean squared velocity at each energy in bins of 0.005 meV, on up to eight randomly shifted k-meshes.", "BoltzTraP2 interpolated the bands from 324 k-points that symmetry leaves distinct, and misses further points near the edges by about 1 meV. The crystal's lattice planes lie up to 13.8 Å apart, so each k-point near a band edge was put on a line of 16 across the zone, at right angles to those planes. As a check, the sums were repeated with lines of half as many, and with a Fourier series that is smoother from one line to the next, each time with other random shifts. That changes the given tables of Seebeck coefficients and conductivities by 5% or less, with a coefficient's size taken as at least 86 μV/K and at most 500. Any that it changes by over 5%, or doesn't give, is null, as is an axis's coefficient wherever its conductivity is. So is any mass or power factor that rests on one, or itself changes by over 10%, or whose best doping isn't settled."]}, "run_times": {"this_property": ["r²SCAN+SOC single point with band energies, 3 runs (36 atoms, 20 k-points): from 30 s (bands at 25 k-points) to 83 s (bands at 24 k-points) on 16 vCPUs, summing to 2.9 min.", "r²SCAN+SOC single point with band energies, 2 runs (36 atoms, 20 k-points): 7.2 min (bands at 127 k-points) and 7.2 min (bands at 128 k-points) on 16 vCPUs (Intel Xeon).", "BoltzTraP2, band interpolation and Boltzmann transport, 3 runs (36 atoms, 30 bands): from 16 s (175 irreducible k-points) to 24 s (324 irreducible k-points) on 4 vCPUs (AMD EPYC), summing to 64 s.", "Together these used 4.7 vCPU-hours."]}}